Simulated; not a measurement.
{"formula": "PbMn2I8", "space_group": "C2/m", "property": "relaxed structure and formation energy", "method": {"name": "r²SCAN+U+rVV10 (U = 1.7 eV on Mn)", "program": "dft", "known_error": "On oxides and halides with a U in our tests, it missed measured formation enthalpies by 0.03 eV per atom and volumes by 2% on average. Its competing phases and elements may have used any of our builds. Put on one zero, their energies agreed within 0.13 meV per atom in nine of ten, but about one magnetic run in fifty ended in another state."}, "notes": ["A learned potential took the relaxation's first steps, and DFT finished it. No distortion of lower symmetry was looked for, except any that an order of spins or orbitals brings, so the crystal may be unstable against one.", "The values with spin–orbit coupling rest on a further run, with no atom moved and the spins started along c. All the others leave it out. In our tests on four compounds of Pb, formation energies lay 0.12 eV per atom below measured enthalpies on average without the coupling, and 0.03 below with it.", "The hull is built from a list of measured and predicted phases of these elements, in the same method. Most of those were relaxed by a learned potential and then loosely by DFT, which in a few left the potential's cell as it was.", "The energies of the metals with a U, and of O₂, F₂ and Cl₂, each have a shift that is fitted to measured formation enthalpies.", "A label such as I1 counts that element's sites, in the structure's order.", "The formation energy is relative to fcc Pb, Mn's fitted energy and solid I₂.", "Our list of phases has no other structure of this formula, so none was compared.", "Its gap is called direct or indirect in the zone of the magnetic cell, which is twice as large as the crystal's primitive cell and folds its bands.", "In our tests on five chlorides and bromides, the gap in r²SCAN with a U was up to 1.5 eV too narrow.", "r²SCAN+U+rVV10 can choose the wrong magnetic order, or give one to a crystal that really has none."], "caution": "Some of these results are doubtful; see the notes after them.", "values": {"formation_energy_eV_per_atom": -0.535, "energy_above_hull_meV_per_atom": 127, "band_gap_eV": 0.85, "gap_is_direct": false, "least_direct_gap_eV": 0.9, "density_g_per_cm3": 4.5, "volume_Å3_per_atom": 44.7, "magnetic_order": "antiferromagnetic", "kind_of_order_is_decided_in_this_method": true, "net_moment_μB_per_formula_unit": 0.0, "formation_energy_with_spin_orbit_eV_per_atom": -0.503, "band_gap_with_spin_orbit_eV": 0.77, "dimensions_of_bonding": 2, "is_polar": false, "nearest_neighbours_Å": {"Mn–I": 2.66, "I–I": 2.83, "Pb–I": 3.19}, "neighbours": {"Pb": "6 I (4 at 3.19 and 2 at 3.26 Å) [PbI₆ octahedron, angles 86 to 94°]", "Mn": "4 I (2 at 2.66, 1 at 2.71 and 1 at 2.85 Å) [MnI₄, with angles of 75, 109, 114 and 120°]", "I1": "1 Mn at 2.71 Å, 1 Pb at 3.26 Å and 1 I at 3.39 Å", "I2": "2 I at 2.83 and 3.39 Å and 1 Mn at 2.85 Å", "I3": "1 Mn at 2.66 Å and 1 Pb at 3.19 Å (Mn–I–Pb 82°)"}, "shortest_distances_of_other_pairs_Å": {"Pb–Mn": 3.87}, "lowest_mixture_of_other_formulas": [{"formula": "MnI2", "space_group": "P-3m1", "share_of_atoms": 0.545, "formation_energy_eV_per_atom": -0.848, "structure_is_from": "the Materials Project"}, {"formula": "PbI2", "space_group": "P6_3mc", "share_of_atoms": 0.273, "formation_energy_eV_per_atom": -0.732, "structure_is_from": "the Materials Project"}, {"formula": "I2", "share_of_atoms": 0.182}], "energy_above_that_mixture_meV_per_atom": 127}, "structure": {"cell": {"a": 12.432, "b": 11.471, "c": 7.293, "beta": 109}, "sites": [["Pb", "2a", 0, 0, 0], ["Mn", "4i", 0.1934, 0, 0.6782], ["I", "4i", 0.2452, 0, 0.3451], ["I", "4i", 0.436, 0, 0.8001], ["I", "8j", 0.1061, 0.1895, 0.7873]], "relaxed_in": "r²SCAN+U+rVV10 (U = 1.7 eV on Mn)", "before_relaxation": {"source": "a calculated one from the Alexandria database", "space_group": "C2/m", "cell": {"a": 12.623, "b": 11.687, "c": 7.371, "beta": 101.42}, "sites": [["Pb", "2a", 0, 0, 0], ["Mn", "4i", 0.216, 0, 0.6548], ["I", "4i", 0.2273, 0, 0.3053], ["I", "4i", 0.4206, 0, 0.7868], ["I", "8j", 0.1164, 0.1772, 0.764]]}}, "notes_on_the_results": {"notes": ["Through its 6 I, Pb shares edges with 2 Mn, and corners with 2 Mn. Through its 4 I, Mn shares an edge with 1 Pb, and a corner with 1 Pb.", "The strongest bonds, judged by their lengths, form layers, and the shortest contact between those is I–I at 4.14 Å.", "Occupations of the d shells' natural orbitals, out of 1 for each spin, with U = 1.7 eV on Mn: Mn, majority 1.00 × 4, 0.99 and minority 0.10, 0.08, 0.07, 0.04, 0.03.", "Spin–orbit coupling changes the gap by at most a third, and on average narrows the direct gaps by under a third of the least one, so the bands are taken not to be inverted by it. Its band edges weren't searched for again with spin–orbit coupling, so its gap with that may be too wide."]}, "run_times": {"relaxation_and_ground_state": ["The learned potential PET-OMat, first guess at the structure, which DFT may not use (11 atoms): 11 s on 4 vCPUs (AMD EPYC).", "r²SCAN+U+rVV10 single point, 5 runs (11 atoms, spin-polarised): from 32 s to 46 s (both of those: 30 k-points, light settings) on 4 vCPUs (Intel Xeon), summing to 3.1 min.", "r²SCAN+U+rVV10 single point, 21 runs (spin-polarised): from 8 s (11 atoms, 40 k-points, light settings) to 28 s (11 atoms, 96 k-points) on 16 vCPUs (Intel Xeon), summing to 6.0 min.", "r²SCAN+U+rVV10 search for the lowest filling of the orbitals (11 atoms, 9 k-points, spin-polarised, light settings): 64 s on 4 vCPUs (Intel Xeon).", "r²SCAN+U+rVV10 relaxation, 5 runs (spin-polarised): from 27 s (11 atoms, 75 k-points, 2 steps) to 1.8 min (22 atoms, 45 k-points, 5 steps) on 16 vCPUs (Intel Xeon), summing to 4.7 min.", "r²SCAN+U+rVV10 single point with band energies, 5 runs (22 atoms, spin-polarised): from 31 s (16 k-points, bands at 11 k-points) to 2.7 min (45 k-points, bands at 46 k-points) on 16 vCPUs (Intel Xeon), summing to 8.1 min.", "r²SCAN+U+rVV10+SOC single point with band energies (22 atoms, 16 k-points, bands at 11 k-points): 1.8 min on 16 vCPUs (Intel Xeon).", "Together these used 5.8 vCPU-hours."]}}